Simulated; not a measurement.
{"film": "Co", "face": "Co(0001)", "precursor": "Co(acac)2", "co_reactants": ["chd"], "abbreviations": {"Hacac": "acetylacetone (enol), C5H8O2", "acac": "acetylacetonate, C5H7O2", "chd": "1,3-cyclohexadiene, C6H8"}, "about": "A calculated cycle of thermal atomic layer deposition (ALD), in growth on one face of the film itself, so it says nothing of nucleation on another material. Its values are calculated, and use a measurement only where they say so. The precursor and the process may never have been tried, and volatility wasn't calculated. * marks an adsorbed species, (g) a gas and (s) a solid. Formulas show which atoms are joined, and no multiple bonds.", "caveat": "In rev-vdW-DF2's tests of this slab with Cl, CO and an adatom, a finer k-mesh than the energies' moved an energy of adsorption by up to 0.02 eV (1.2%), a wider cell (where the site was the same) by 0.01 eV (0.7%), and more held layers by 0.02 eV (0.9%), where the percentages are of those energies' mean size. r²SCAN+rVV10 makes the clean slab a stronger magnet than rev-vdW-DF2 does (1.80 μB an atom against 1.67), and can stand apart on it: counted from CH₄ and H₂, it puts a C atom 0.67 eV higher, against at most 0.13 on the pure metals without spin.", "series": ["Thermal ALD on Co(0001) with chd, in which the metal's precursor changes", "Thermal ALD on Co(0001) from Co(acac)2, in which the co-reactant changes", "Thermal ALD from Co(acac)2 and chd, in which the film or its face changes"], "conditions": "Co(acac)2 at 10 Pa for 2 s, then chd at 100 Pa for 10 s, each followed by 5 s in vacuum.", "method": {"slab": "The slab was cut from the crystal at rev-vdW-DF2's lattice (a = 2.478, c = 4.003 Å), and is 6.0 Å thick, with its lowest 50% of atoms held. It's a magnet in rev-vdW-DF2, with up to 1.7 μB on an atom, and the learned potentials that proposed its structures take no spin.", "dft": "Plane-wave PAW DFT in our DFT code. Each adsorbed fragment and each step was calculated alone on a slab about 11 to 14 Å wide. Learned potentials proposed poses and paths, and rev-vdW-DF2 gave the structures and the adsorbates' harmonic vibrations. r²SCAN+rVV10, optB88-vdW and RPBE are single points on those. optB88-vdW is close kin to rev-vdW-DF2, so their agreement shows little. RPBE has no dispersion, and can leave a molecule unbound on those structures, which acts as a false barrier to its landing, so its kinetics means little for bulky precursors.", "network": "The steps were listed by rule: the loss of each ligand, the scissions of small fragments, chosen transfers of H and of ligands, and the ways to volatile products. A step outside that list may be faster. A metal complex or silane that any of our cycles doses is taken only in the pose in which it lands, even where a step makes it on the face. Some have a form that is lower by 0.2 to about 2 eV, so such a step can be far too slow. A larger ligand breaks down only by the one or two routes that a rough search with the learned potential PET-MAD found easiest, and takes H in one order. That choice matters: for one Ru precursor, adding other cycles' carbon fragments cut the growth 7 to 600 times, and the precursor's own deposition thousands of times.", "rates": "Harmonic transition-state theory, on the adsorbates' own modes less a saddle's lowest, with those under 50 cm⁻¹ raised to that, and ideal gases with their full entropy. There's no tunnelling, and equivalent paths count once. Diffusion and a molecule's landing in its adsorbed state are assumed to have no barrier. An atom joins or leaves a solid, with no barrier, as a bare adatom. On a flat face a lone one usually lies well above the solid, so the last ligand may leave more easily at a real step or island. A metal atom can also do so with one of the face's O, as at a kink, and in a further run with one halogen. Either can give etching, which may or may not be real. Where DFT's layers of a compound film's own elements, or of Al or Zn, gather into islands, atoms also pass straight between those and the solids, which can speed etching as well as growth, though a step's values are a lone adatom's. Other atoms first have to leave theirs.", "simulation": "Our own mean-field rate equations, with 15 sites a nm² and nothing fitted to measurements, ran from the clean face for up to 100 cycles. Residues can go on building up for thousands, so even a growth that isn't marked as still changing may later fall, or stop. By-products never return, one with a metal, Si or B but no C or H leaves no faster than its vapour pressure in that functional allows (where it isn't also a reactant, and the calculated solids and 100 Pa of O2 can make it up; RPBE's is often many powers of ten above the others', and can give false etching), and the face keeps its structure. In a cycle, residues stay on top and block the face, and a solid that their chemical potentials favour is only noted. The precursor was also run by itself, on the steps that all its cycles on this face share, and once more with its metal's carbides, nitrides, oxides and phosphides free to grow and one atomic layer of the film within reach. Any carbon of its own can also become graphite, with no barrier, in a third such run, and in no other. In those three its own O, and its N except on a nitride, are crowded as its other fragments are. No other solid has a surface of its own, so the model can miss the growth of an oxide that ends a real window. The cycles ended sooner only where they repeated exactly, or were very slow to integrate. Any others are marked as still changing if their deposit varied by over 5% plus 0.005 atoms a nm² in the last 30, unless they swing. A swing's mean can depend on the time steps. Bare foreign adatoms that are under 1e-20 a site name no solid, unless the face also holds islands of them, or bare carbon chains.", "crowding": "A fragment's binding weakens as in DFT's layers of it, or of one with the same two or more atoms other than H, and steeply beyond the densest, which a small cell can make too sharp for a large ligand. Any other, and NH3, is raised by the layer's spreading pressure times its van der Waals footprint, and if it's volatile by at most its binding. Any attraction in DFT's layers is left out, unless single atoms gather into islands. A gas with a calculated vapour pressure counts as volatile above 1e-4 Pa, a sharp switch that can itself start or stop the growth. Only this cycle's own layers lend their curves, so another cycle on this face may crowd the same fragment differently. A molecule that may lie on top of the layer takes almost no room, so one that evaporates slowly can pile up past a layer. A metal complex's saddle is raised as its reactants are, and any other by the mean of its two sides. There are no hydrogen bonds between unlike species, so NH3 and H2O are hindered too much. In 5678 of our rev-vdW-DF2 calculations of a fragment or a saddle in a layer of another, made after this rule was chosen, the mean rise was 0.52 eV, and 0.80 eV by this rule, whose mean error was 0.50 eV (77% of the rises' mean size). 40% of those layers were of O, CO, Cl or F, and 75% on pure metals. A full layer can jam, since a step's products need their whole size in it, which can give a false lack of growth. Growth can be very sensitive to those sizes: making one residue 7% smaller cut one cycle's a hundredfold, and giving fragments that differ only in H their own sizes, in place of one, moved some onsets by over 200 K, in several functionals alike. The model also assumes that H crowds only H, that bare metal atoms crowd only each other, that a co-reactant's own O, N, halogen, Si, B, Al or Zn species crowd only each other (but for O beside a halide or oxide precursor), and that all the rest crowd each other. In DFT's layers those groups do crowd each other. The assumption stands in for a real layer's defects and for reactions on top of it, so the groups' amounts can add up to more than a real face holds. One further run has a single group. Where a layer was calculated in two cells, and its lone fragment binds more strongly in the wider one than in the narrower, that gain is left out, as is any smaller repulsion."}, "checks_against_measurements": ["This model missed our pass mark against published processes (70% of each outcome right, and temperatures within 50 K, better than guessing their median and 75% in order). So did an earlier version, whose cases guided its changes. It ran at its own doses, on flat faces, and is fitted to no case, but wasn't built blind to any. Growth counted, self-limited or not, at any temperature that the paper tried, unless one foreign solid stayed favoured. The figures are rev-vdW-DF2's. Its new cases are too few for a pass. Of 6 processes that grew the metal, it grew it in 3, but all of those are just old cases with one more dose. In 6 that grew an oxide or a nitride, it grew no metal, but nothing else either. For 7 precursors, its temperatures of decomposition were a mean 219 K from the published ones (42% of the absolute temperature; +162 K with its sign), or 120 K (23%; +40 K) if their carbon can become graphite, against 85 K for guessing their median. Many of the published ones are only upper bounds, and one is disputed. On the old cases, which are no test of the changes, it grew the metal in 19 of the 24 that did (RPBE in 4, and rev-vdW-DF2 in 2 if every adsorbate crowds every other), and wrongly in 3 of the 11 that didn't. It was off by 78 K (16%; +58 K) in 18 lowest reported temperatures of growth, against 47 K for guessing, and by 267 K (50%; +255 K) in 8 of decomposition, or 126 K (24%; +37 K) with graphite, against 86 K. Temperatures outside 50 to 650 °C count as those ends, and without graphite 9 of the 15 precursors didn't decompose below 650 °C. Most of the processes that grew the metal burn the ligands of Ru, Rh or Ir, and none confirms the model's growth from a chloride, or of a silicide or an aluminide.", "The model also missed our pass mark on published processes for Co, Cu, Ni, Pt, W and four nitrides, with no silicide or aluminide among them. They were listed beforehand, but the model was then changed after runs on closely related cycles, and a few weren't calculated. In rev-vdW-DF2 it grew the metal in 13 of 15 that did (7 if every adsorbate crowds every other, and 4 in RPBE), though two of those were only a Cu precursor's own decomposition. The count stayed at 13 until more of nitrogen's steps were added, which made it 14, but that came after these results had been seen, so the gain is no test. It grew the metal in just 2 of 12 more that had been set aside as poorer tests. It grew a conducting nitride in 2 of 10 that did, and only from 450 °C. Of 28 that gave an oxide, another nitride or nothing, it wrongly grew the conductor in 11 (4 with that crowding), and nothing in 14. With O₂ or O₃ as the only co-reactant, all 12 processes of Co, Cu, Ni and W really gave oxides, but it gave the metal in 7. It was off by a mean 122 K (23% of the absolute temperature; +89 K with its sign) in 11 lowest reported temperatures of growth, most of all on the nitrides, against 79 K for guessing their median. In 11 temperatures of decomposition, many only bounds and none on Cu or Ni, it was off by 264 K (51%; +264 K), or 135 K (26%; +84 K) with graphite, against 66 K. Those figures count as 650 °C the 2 that didn't grow below that, and the 7 that didn't decompose (1 with graphite).", "Against the tabulated enthalpies of 26 whole reactions of 12 precursors (halides, carbonyls and RuO₄), for each molecule of precursor, the mean absolute error was 1.57 eV (47% of the mean size) in rev-vdW-DF2, 1.59 (47%) in r²SCAN+rVV10, 1.94 (57%) in optB88-vdW and 1.76 (52%) in RPBE. Every one was too far uphill in every method, so the methods' spread doesn't show this error. VASP repeated three of them in all but RPBE, and was a further 0.05 to 0.36 eV uphill (2% to 13% of the error). In rev-vdW-DF2, 93 differences between them of over 0.3 eV (5.1 on average) were 15% off, and 95% had the right sign. So rev-vdW-DF2 missed our pass mark (0.5 eV and 15%). For 3 that burn two precursors' ligands, the mean absolute error was 5.53 eV (8.9% of the mean size) in rev-vdW-DF2, 4.46 (7.1%) in r²SCAN+rVV10, 5.67 (9.1%) in optB88-vdW and 4.88 (7.8%) in RPBE. So rev-vdW-DF2 missed our pass mark (the same).", "Against 15 barriers of small molecules on Ru, Rh, Ir and NiAl, derived from measurements (three are those of functionals that match molecular beams, one of them RPBE), the mean absolute error was 0.41 eV (46% of the mean size) in rev-vdW-DF2, 0.50 (55%) in r²SCAN+rVV10, 0.35 (39%) in optB88-vdW and 0.16 (18%) in RPBE. On average rev-vdW-DF2 put the 7 from the gas 0.56 eV (77%) too low, the 5 splittings on the surface 0.29 eV (31%) too low and the 3 recombinations 0.28 eV (22%) too high. In rev-vdW-DF2, 29 differences between them of over 0.2 eV (0.87 on average) were 58% off, and 86% had the right sign. So rev-vdW-DF2 missed our pass mark (0.2 eV and 25%, with differences under 50% off and 85% right in sign). RPBE met it. Trends between faces are barely tested. No measured case had a halogen, a precursor or a large ligand, or was on Mo or a silicide.", "Against 9 binding energies of H, O and small molecules on Ru, Rh and Ir, derived from measurements, the mean absolute error was 0.33 eV (29% of the mean size) in rev-vdW-DF2, 0.49 (43%) in r²SCAN+rVV10, 0.33 (29%) in optB88-vdW and 0.29 (25%) in RPBE. In rev-vdW-DF2, all of them were too strong. RPBE's error is mostly that of NH₃ and two alkanes, which it binds too weakly or not at all. In rev-vdW-DF2, 7 differences between them of over 0.2 eV (0.61 on average) were 25% off, and 100% had the right sign. So rev-vdW-DF2 missed our pass mark (0.2 eV and 25%, with differences under 50% off and 85% right in sign). Trends between faces are barely tested. No measured case had a halogen, a precursor or a large ligand, or was on Mo or a compound."], "this_network": {"fragments": 83, "steps": {"with a saddle": 105, "with no saddle on their lowest proposed path": 3, "with an estimated top": 4}, "layers": 11}, "how_steps_are_given": "Each functional's list is the reaction energy and the barrier (electronic, in eV), and log10 of the rate constant per second at 200, 300 and 400 °C. All are for the bare face, and count from reactants that lie apart, so crowding changes them. A rate is the constant times each reactant's coverage, and a landing's is for one site at its dose's pressure. The bonds and the prefactor are rev-vdW-DF2's, and the prefactor goes with the electronic barrier at 300 °C. The lists of fastest steps rank only scissions, chosen transfers and desorption, and not additions or most other reverse steps, which may be faster.", "cycle": {"simulation": "rev-vdW-DF2's at 400 °C", "outcome": "no growth of Co, with solid C favoured", "route": "A closed route for one unit of film, which doesn't run at any useful rate. It's pieced together from the commonest steps in any of that simulation's cycles, with a preference for taking up a co-reactant and for ordinary by-products.", "net": {"reaction": "Co(acac)2(g) + 1/2 chd(g) → Co(s) + 9/2 C2H4(g) + 4 CO(g)", "electronic energy, and free energy at 200, 300 and 400 °C with each gas at 1 bar, in eV": {"rev-vdW-DF2": [6.94, 0.92, -0.21, -1.33], "r²SCAN+rVV10": [7.98, 1.95, 0.83, -0.29], "optB88-vdW": [6.74, 0.71, -0.42, -1.53], "RPBE": [5.1, -0.92, -2.05, -3.17]}, "agreement": "The functionals disagree on the sign at 300 °C, where they differ by up to 2.88 eV, or 328% of its mean size.", "by_other_methods": {"about": "Enthalpy at 298 K, partly from measurement. The gases and the solid's free atoms are in each method, in Gaussians, with rev-vdW-DF2's vibrations. The atoms condense by their elements' measured enthalpies of sublimation (CRC Handbook, 2000), and a compound forms from its elements in rev-vdW-DF2. It has no spin–orbit coupling, whose lowering of a heavy atom would put deposition further downhill. No rate or simulation uses it. Against the tabulated enthalpies of 12 reductions of gaseous halides and oxides by H₂, the mean absolute error was 0.46 eV (20% of the mean size) in ωB97M-V, 0.55 (23%) in ωB97M(2) and 0.35 (15%) in CCSD(T). So ωB97M-V missed our pass mark (0.5 eV and 15%). On the 26 reactions by which the slabs' methods were checked, the mean absolute error was 0.72 eV (21% of the mean size) in ωB97M-V, 0.85 (25%) in ωB97M(2) and 0.32 (9.4%) in CCSD(T). On the 3 that burn ligands, the mean absolute error was 1.68 eV (2.7% of the mean size) in ωB97M-V, 1.68 (2.7%) in ωB97M(2) and 0.32 (2.1%) in CCSD(T) (on the 1 that gave a value). No scored case had Rh or Ir. The double hybrid ωB97M(2) can break down on Ni and Co complexes: it gives 4.0 eV for Ni(CO)4 → Ni + 4 CO, over twice CCSD(T)'s 1.9. No scored case had Co.", "enthalpy_at_25_°C_eV": {"ωB97M-V": 5.29, "ωB97M(2)": 5.38}}}, "doses": [{"dose": "Co(acac)2", "sum": "Co(acac)2(g) + 7 CCHCC* + C* → Co(s) + 7 CHCCHCHC* + 4 CO(g)", "steps": [{"step": "Co(acac)2(g) → Co(acac)2*", "rev-vdW-DF2": [-2.58, 0.0, 3.7, 3.7, 3.6], "r²SCAN+rVV10": [-2.63, 0.0, 3.7, 3.7, 3.6], "optB88-vdW": [-2.51, 0.0, 3.7, 3.7, 3.6], "RPBE": [1.26, 1.26, -17.5, -15.1, -13.5]}, {"step": "Co(acac)2* → Co(CH3C(O)CHC(CH2)O)(acac)* + H*", "rev-vdW-DF2": [-0.37, 0.32, 10.5, 10.9, 11.2], "r²SCAN+rVV10": [-0.37, 0.38, 9.9, 10.4, 10.7], "optB88-vdW": [-0.29, 0.43, 9.4, 10.0, 10.4], "RPBE": [-0.11, 0.6, 7.6, 8.5, 9.1], "bonds_at_the_saddle": "C–H 1.46 Å", "log10_prefactor": 13.7}, {"step": "Co(CH3C(O)CHC(CH2)O)(acac)* → Co(acac)* + CH3C(O)CHC(CH2)O*", "note": "Its lowest proposed path only rose, with no saddle, so the barrier is a lower bound for that path.", "rev-vdW-DF2": [0.42, 0.75, 6.0, 7.2, 8.1], "r²SCAN+rVV10": [0.27, 0.29, 10.9, 11.3, 11.6], "optB88-vdW": [0.57, 0.84, 5.0, 6.5, 7.5], "RPBE": [0.26, 0.73, 6.1, 7.4, 8.2], "log10_prefactor": 13.8}, {"step": "Co(acac)* → Co(CH3C(O)CHC(CH2)O)* + H*", "rev-vdW-DF2": [-0.4, 0.44, 9.1, 9.8, 10.3], "r²SCAN+rVV10": [-0.47, 0.38, 9.8, 10.4, 10.8], "optB88-vdW": [-0.26, 0.45, 9.0, 9.7, 10.2], "RPBE": [-0.11, 0.32, 10.4, 10.9, 11.2], "bonds_at_the_saddle": "C–H 1.44 Å", "log10_prefactor": 13.7}, {"step": "Co(CH3C(O)CHC(CH2)O)* → Co* + CH3C(O)CHC(CH2)O*", "rev-vdW-DF2": [0.38, 0.68, 4.9, 6.2, 7.1], "r²SCAN+rVV10": [0.38, 0.38, 8.3, 9.0, 9.5], "optB88-vdW": [0.34, 0.62, 5.5, 6.7, 7.5], "RPBE": [0.35, 0.68, 4.8, 6.1, 7.0], "bonds_at_the_saddle": "Co–O 2.65 Å", "log10_prefactor": 12.1}, {"step": "CH3C(O)CHC(CH2)O* → CH2C(O)CHC(CH2)O* + H*", "times": "2", "rev-vdW-DF2": [-0.13, 0.78, 6.0, 7.2, 8.1], "r²SCAN+rVV10": [-0.29, 0.96, 4.1, 5.7, 6.8], "optB88-vdW": [-0.01, 0.84, 5.4, 6.7, 7.7], "RPBE": [0.14, 0.9, 4.7, 6.2, 7.2], "bonds_at_the_saddle": "C–H 1.51 Å", "log10_prefactor": 14.1}, {"step": "CH2C(O)CHC(CH2)O* → CH2C(O)CHC(CH)O* + H*", "times": "2", "rev-vdW-DF2": [0.21, 0.79, 6.2, 7.5, 8.4], "r²SCAN+rVV10": [0.13, 0.98, 4.2, 5.8, 7.0], "optB88-vdW": [0.27, 0.86, 5.5, 6.9, 7.8], "RPBE": [0.32, 0.91, 4.9, 6.4, 7.5], "bonds_at_the_saddle": "C–H 1.76 Å", "log10_prefactor": 14.5}, {"step": "CH2C(O)CHC(CH)O* → CH2C(O)CHC(C)O* + H*", "times": "2", "rev-vdW-DF2": [0.07, 0.61, 7.7, 8.7, 9.4], "r²SCAN+rVV10": [0.25, 0.79, 5.8, 7.1, 8.0], "optB88-vdW": [0.12, 0.66, 7.1, 8.2, 9.0], "RPBE": [0.15, 0.7, 6.7, 7.8, 8.7], "bonds_at_the_saddle": "C–H 1.65 Å", "log10_prefactor": 14.0}, {"step": "CH2C(O)CHC(C)O* → CC(O)CHCO* + CH2*", "times": "2", "rev-vdW-DF2": [0.73, 0.98, 3.9, 5.6, 6.8], "r²SCAN+rVV10": [1.36, 1.36, -0.2, 2.2, 3.9], "optB88-vdW": [0.77, 1.02, 3.5, 5.2, 6.5], "RPBE": [0.57, 1.0, 3.7, 5.4, 6.6], "bonds_at_the_saddle": "C–C 2.04 Å", "log10_prefactor": 14.2}, {"step": "CC(O)CHCO* → OCCHCO* + C*", "times": "2", "rev-vdW-DF2": [-0.1, 0.62, 6.8, 7.9, 8.6], "r²SCAN+rVV10": [0.21, 0.81, 4.8, 6.2, 7.2], "optB88-vdW": [-0.12, 0.62, 6.8, 7.9, 8.6], "RPBE": [0.04, 0.74, 5.5, 6.8, 7.7], "bonds_at_the_saddle": "C–C 1.92 Å", "log10_prefactor": 13.3}, {"step": "OCCHCO* → CHCO* + CO*", "times": "2", "rev-vdW-DF2": [-0.78, 0.45, 9.2, 10.0, 10.6], "r²SCAN+rVV10": [-0.72, 0.51, 8.6, 9.5, 10.1], "optB88-vdW": [-0.73, 0.47, 8.9, 9.8, 10.4], "RPBE": [-0.91, 0.27, 11.1, 11.5, 11.9], "bonds_at_the_saddle": "C–C 1.73 Å", "log10_prefactor": 13.9}, {"step": "CHCO* → CO* + CH*", "times": "2", "rev-vdW-DF2": [-0.47, 0.44, 8.9, 9.7, 10.2], "r²SCAN+rVV10": [-0.01, 0.66, 6.5, 7.7, 8.5], "optB88-vdW": [-0.53, 0.42, 9.1, 9.8, 10.3], "RPBE": [-0.51, 0.37, 9.6, 10.3, 10.7], "bonds_at_the_saddle": "C–C 1.76 Å", "log10_prefactor": 13.5}, {"step": "CO* → CO(g)", "times": "4", "rev-vdW-DF2": [1.79, 1.79, -2.8, 0.4, 2.6], "r²SCAN+rVV10": [1.69, 1.69, -1.8, 1.2, 3.3], "optB88-vdW": [1.71, 1.71, -2.0, 1.0, 3.2], "RPBE": [1.22, 1.22, 3.2, 5.3, 6.8], "log10_prefactor": 16.1}, {"step": "CH2* → CH* + H*", "times": "2", "rev-vdW-DF2": [-0.38, 0.19, 11.6, 11.9, 12.1], "r²SCAN+rVV10": [-0.24, 0.37, 9.7, 10.3, 10.7], "optB88-vdW": [-0.37, 0.22, 11.3, 11.6, 11.8], "RPBE": [-0.31, 0.25, 11.0, 11.4, 11.6], "bonds_at_the_saddle": "C–H 1.58 Å", "log10_prefactor": 13.5}, {"step": "CCHCC* + H* → CCHCHC*", "times": "7", "rev-vdW-DF2": [-0.38, 0.96, 2.7, 4.5, 5.8], "r²SCAN+rVV10": [0.0, 1.19, 0.2, 2.5, 4.0], "optB88-vdW": [-0.45, 0.98, 2.5, 4.4, 5.6], "RPBE": [-0.44, 0.99, 2.4, 4.3, 5.6], "bonds_at_the_saddle": "C–H 1.40 Å", "log10_prefactor": 13.0}, {"step": "C* + H* → CH*", "times": "3", "rev-vdW-DF2": [-0.28, 0.75, 5.6, 7.0, 8.0], "r²SCAN+rVV10": [-0.4, 0.82, 4.9, 6.4, 7.5], "optB88-vdW": [-0.33, 0.76, 5.5, 7.0, 8.0], "RPBE": [-0.44, 0.75, 5.6, 7.0, 8.0], "bonds_at_the_saddle": "C–H 1.66 Å", "log10_prefactor": 13.7}, {"step": "CCHCHC* + CH* → CHCCHCHC*", "times": "7", "rev-vdW-DF2": [-0.38, 0.74, 5.2, 6.6, 7.6], "r²SCAN+rVV10": [-0.91, 0.48, 7.9, 8.9, 9.5], "optB88-vdW": [-0.42, 0.77, 4.9, 6.4, 7.4], "RPBE": [-0.63, 0.7, 5.6, 6.9, 7.9], "bonds_at_the_saddle": "C–C 1.89 Å", "log10_prefactor": 13.1}, {"step": "Co* → Co(s)", "reaction_energy_eV": {"rev-vdW-DF2": -1.03, "r²SCAN+rVV10": -0.95, "optB88-vdW": -0.98, "RPBE": -0.94}}]}, {"dose": "chd", "sum": "1/2 chd(g) + 7 CHCCHCHC* → 9/2 C2H4(g) + 7 CCHCC* + C*", "steps": [{"step": "chd(g) → chd*", "times": "1/2", "rev-vdW-DF2": [-1.77, 0.0, 5.0, 4.9, 4.9], "r²SCAN+rVV10": [-1.9, 0.0, 5.0, 4.9, 4.9], "optB88-vdW": [-1.6, 0.0, 5.0, 4.9, 4.9], "RPBE": [0.02, 0.02, -0.1, 0.0, 0.1]}, {"step": "chd* → cyclo[CCHCH2CH2CHCH]* + H*", "times": "1/2", "rev-vdW-DF2": [0.2, 0.65, 7.7, 8.7, 9.4], "r²SCAN+rVV10": [0.28, 0.76, 6.4, 7.7, 8.5], "optB88-vdW": [0.22, 0.69, 7.2, 8.3, 9.1], "RPBE": [0.22, 0.68, 7.3, 8.4, 9.1], "bonds_at_the_saddle": "C–H 1.70 Å", "log10_prefactor": 14.4}, {"step": "cyclo[CCHCH2CH2CHCH]* → cyclo[CCHCH2CHCHCH]* + H*", "times": "1/2", "rev-vdW-DF2": [-0.29, 0.26, 11.3, 11.5, 11.7], "r²SCAN+rVV10": [-0.34, 0.33, 10.6, 11.0, 11.3], "optB88-vdW": [-0.22, 0.36, 10.2, 10.7, 11.0], "RPBE": [-0.1, 0.45, 9.3, 9.9, 10.4], "bonds_at_the_saddle": "C–H 1.47 Å", "log10_prefactor": 13.9}, {"step": "cyclo[CCHCH2CHCHCH]* → cyclo[CCHCHCHCHCH]* + H*", "times": "1/2", "rev-vdW-DF2": [-0.47, 0.62, 8.0, 8.9, 9.5], "r²SCAN+rVV10": [-0.63, 0.58, 8.4, 9.3, 9.9], "optB88-vdW": [-0.43, 0.76, 6.5, 7.7, 8.5], "RPBE": [-0.34, 0.82, 5.8, 7.1, 8.1], "bonds_at_the_saddle": "C–H 1.41 Å", "log10_prefactor": 14.4}, {"step": "cyclo[CCHCHCHCHCH]* → CHCHCHCHCHC*", "times": "1/2", "rev-vdW-DF2": [-0.07, 0.7, 5.7, 6.9, 7.8], "r²SCAN+rVV10": [0.34, 0.86, 4.0, 5.5, 6.6], "optB88-vdW": [0.0, 0.74, 5.3, 6.6, 7.5], "RPBE": [0.1, 0.76, 5.0, 6.4, 7.3], "bonds_at_the_saddle": "C–C 1.88 Å", "log10_prefactor": 13.1}, {"step": "CHCHCHCHCHC* → CHCHCCHCHC* + H*", "times": "1/2", "rev-vdW-DF2": [0.05, 0.72, 7.4, 8.5, 9.3], "r²SCAN+rVV10": [0.03, 0.75, 7.1, 8.2, 9.1], "optB88-vdW": [0.13, 0.76, 6.9, 8.1, 9.0], "RPBE": [0.15, 0.78, 6.8, 8.0, 8.9], "bonds_at_the_saddle": "C–H 1.57 Å", "log10_prefactor": 14.8}, {"step": "CHCHCCHCHC* → CCHCHC* + C2H2*", "times": "1/2", "rev-vdW-DF2": [-0.23, 0.8, 4.8, 6.3, 7.3], "r²SCAN+rVV10": [-0.18, 0.93, 3.5, 5.2, 6.4], "optB88-vdW": [-0.21, 0.81, 4.7, 6.2, 7.2], "RPBE": [-0.24, 0.87, 4.1, 5.6, 6.8], "bonds_at_the_saddle": "C–C 2.35 Å", "log10_prefactor": 13.3}, {"step": "CHCCHCHC* → CCHCHC* + CH*", "times": "7", "rev-vdW-DF2": [0.38, 1.11, 1.6, 3.6, 5.0], "r²SCAN+rVV10": [0.91, 1.39, -1.3, 1.2, 3.0], "optB88-vdW": [0.42, 1.18, 0.9, 3.0, 4.5], "RPBE": [0.63, 1.33, -0.7, 1.7, 3.4], "bonds_at_the_saddle": "C–C 1.89 Å", "log10_prefactor": 13.4}, {"step": "CCHCHC* → CCHCC* + H*", "times": "15/2", "rev-vdW-DF2": [0.38, 1.34, 0.2, 2.5, 4.1], "r²SCAN+rVV10": [0.0, 1.19, 1.8, 3.8, 5.2], "optB88-vdW": [0.45, 1.43, -0.7, 1.8, 3.5], "RPBE": [0.44, 1.43, -0.7, 1.7, 3.4], "bonds_at_the_saddle": "C–H 1.40 Å", "log10_prefactor": 14.3}, {"step": "CCHCC* → CHC* + C2*", "times": "1/2", "rev-vdW-DF2": [0.23, 1.18, 1.1, 3.3, 4.8], "r²SCAN+rVV10": [0.07, 1.17, 1.2, 3.4, 4.9], "optB88-vdW": [0.24, 1.2, 0.9, 3.1, 4.6], "RPBE": [0.28, 1.25, 0.4, 2.7, 4.3], "bonds_at_the_saddle": "C–C 1.99 Å", "log10_prefactor": 13.7}, {"step": "CHC* + H* → CH2C*", "times": "1/2", "rev-vdW-DF2": [0.21, 0.86, 4.0, 5.7, 6.8], "r²SCAN+rVV10": [0.42, 0.95, 3.1, 4.8, 6.1], "optB88-vdW": [0.1, 0.89, 3.8, 5.5, 6.6], "RPBE": [0.03, 0.87, 3.9, 5.6, 6.7], "bonds_at_the_saddle": "C–H 1.37 Å", "log10_prefactor": 13.2}, {"step": "CH2C* + H* → CH2CH*", "times": "1/2", "rev-vdW-DF2": [0.31, 0.54, 7.5, 8.5, 9.2], "r²SCAN+rVV10": [0.21, 0.62, 6.6, 7.8, 8.6], "optB88-vdW": [0.3, 0.56, 7.3, 8.3, 9.1], "RPBE": [0.27, 0.56, 7.3, 8.4, 9.1], "bonds_at_the_saddle": "C–H 1.60 Å", "log10_prefactor": 13.3}, {"step": "C2* → 2 C*", "times": "1/2", "rev-vdW-DF2": [0.29, 1.45, -2.0, 0.7, 2.5], "r²SCAN+rVV10": [1.29, 2.15, -9.4, -5.5, -2.7], "optB88-vdW": [0.31, 1.49, -2.4, 0.3, 2.2], "RPBE": [0.58, 1.64, -4.0, -1.0, 1.1], "bonds_at_the_saddle": "C–C 1.90 Å", "log10_prefactor": 13.4}, {"step": "2 CH* → C2H2*", "times": "7/2", "rev-vdW-DF2": [-0.46, 0.75, 5.1, 6.5, 7.5], "r²SCAN+rVV10": [-1.15, 0.46, 8.2, 9.0, 9.7], "optB88-vdW": [-0.42, 0.79, 4.6, 6.1, 7.2], "RPBE": [-0.56, 0.72, 5.3, 6.7, 7.7], "bonds_at_the_saddle": "C–C 1.89 Å", "log10_prefactor": 13.0}, {"step": "C2H2* + H* → CH2CH*", "times": "4", "rev-vdW-DF2": [0.77, 0.94, 2.6, 4.4, 5.7], "r²SCAN+rVV10": [0.94, 0.98, 2.2, 4.1, 5.4], "optB88-vdW": [0.68, 0.93, 2.7, 4.5, 5.8], "RPBE": [0.64, 0.89, 3.1, 4.8, 6.0], "bonds_at_the_saddle": "C–H 1.22 Å", "log10_prefactor": 12.7}, {"step": "CH2CH* + H* → C2H4*", "times": "9/2", "rev-vdW-DF2": [-0.03, 0.49, 7.9, 8.9, 9.5], "r²SCAN+rVV10": [-0.16, 0.5, 7.9, 8.8, 9.5], "optB88-vdW": [-0.08, 0.53, 7.5, 8.5, 9.2], "RPBE": [-0.15, 0.53, 7.4, 8.5, 9.2], "bonds_at_the_saddle": "C–H 1.67 Å", "log10_prefactor": 13.2}, {"step": "C2H4* → C2H4(g)", "times": "9/2", "rev-vdW-DF2": [1.15, 1.15, 4.5, 6.6, 8.0], "r²SCAN+rVV10": [1.33, 1.33, 2.7, 5.1, 6.7], "optB88-vdW": [1.04, 1.04, 5.7, 7.6, 8.9], "RPBE": [0.28, 0.28, 13.0, 13.1, 13.1], "log10_prefactor": 16.7}]}]}, "competing_reactions": {"fastest_steps_of_each_reactant_and_ligand": {"Co(acac)2*": [{"step": "Co(acac)2* → Co(CH3C(O)CHC(CH2)O)(acac)* + H*", "values": "as above"}, {"step": "Co(acac)2* → Co(acac)* + acac*", "note": "Its top isn't a converged saddle, but is held where a learned potential's was.", "rev-vdW-DF2": [0.16, 0.1, 2.2, 3.7], "r²SCAN+rVV10": [-0.04, 0.97, 2.6, 4.3, 5.5], "optB88-vdW": [0.28, 1.38, -1.8, 0.7, 2.4], "RPBE": [0.0, 1.44, -2.4, 0.2, 2.0], "log10_prefactor": 12.8}, {"step": "Co(acac)2* + H* → Co(acac)* + Hacac*", "note": "Its top isn't a converged saddle, but is held where a learned potential's was.", "rev-vdW-DF2": [0.85, -3.3, -0.1, 2.2], "r²SCAN+rVV10": [0.94, 1.54, -2.3, 0.8, 2.9], "optB88-vdW": [0.96, 1.66, -3.6, -0.4, 1.9], "RPBE": [0.6, 1.37, -0.5, 2.2, 4.1], "log10_prefactor": 14.3}, {"step": "Co(acac)2* → Co(acac)2(g)", "rev-vdW-DF2": [2.58, 2.58, -6.7, -1.8, 1.6], "r²SCAN+rVV10": [2.63, 2.63, -7.2, -2.3, 1.2], "optB88-vdW": [2.51, 2.51, -6.0, -1.3, 2.0], "RPBE": [-1.26, 0.0, 13.0, 13.1, 13.1], "log10_prefactor": 20.8}], "chd*": [{"step": "chd* → cyclo[CH2CHCHCHCHCH]* + H*", "rev-vdW-DF2": [-0.52, 0.12, 12.6, 12.7, 12.7], "r²SCAN+rVV10": [-0.55, 0.08, 13.0, 13.0, 13.0], "optB88-vdW": [-0.48, 0.2, 11.8, 12.0, 12.2], "RPBE": [-0.37, 0.25, 11.3, 11.6, 11.8], "bonds_at_the_saddle": "C–H 1.39 Å", "log10_prefactor": 13.8}, {"step": "chd* → cyclo[CCHCH2CH2CHCH]* + H*", "values": "as above"}, {"step": "chd* → chd(g)", "rev-vdW-DF2": [1.77, 1.77, -1.0, 2.3, 4.5], "r²SCAN+rVV10": [1.9, 1.9, -2.4, 1.1, 3.6], "optB88-vdW": [1.6, 1.6, 0.7, 3.7, 5.8], "RPBE": [-0.02, 0.0, 13.0, 13.1, 13.1], "log10_prefactor": 17.8}], "acac*": [{"step": "acac* → CH3C(O)CHC(CH2)O* + H*", "rev-vdW-DF2": [-0.12, 0.85, 5.8, 7.1, 8.1], "r²SCAN+rVV10": [-0.06, 0.93, 4.9, 6.4, 7.5], "optB88-vdW": [0.0, 0.94, 4.8, 6.3, 7.4], "RPBE": [0.15, 1.02, 3.9, 5.6, 6.8], "bonds_at_the_saddle": "C–H 1.54 Å", "log10_prefactor": 14.6}]}, "the_precursor_alone": {"about": "One dose and purge of the precursor on the clean face at 400 °C, in rev-vdW-DF2's simulation.", "gases_given_off_less_taken_up_per_nm2": {"H2(g)": 16, "CO(g)": 9.0, "Co(acac)2(g)": -2.3, "CO2(g)": 0.14}, "left_on_each_nm2": {"C*": 14}, "one_of_its_routes": "Co(acac)2(g) → Co(s) + 4 CO(g) + 7 H2(g) + 6 C*", "steps": [{"step": "Co(acac)2(g) → Co(acac)2*", "values": "as above"}, {"step": "Co(acac)2* → Co(CH3C(O)CHC(CH2)O)(acac)* + H*", "values": "as above"}, {"step": "Co(CH3C(O)CHC(CH2)O)(acac)* → Co(acac)* + CH3C(O)CHC(CH2)O*", "values": "as above"}, {"step": "Co(acac)* → Co(CH3C(O)CHC(CH2)O)* + H*", "values": "as above"}, {"step": "Co(CH3C(O)CHC(CH2)O)* → Co* + CH3C(O)CHC(CH2)O*", "values": "as above"}, {"step": "CH3C(O)CHC(CH2)O* → CH2C(O)CHC(CH2)O* + H*", "times": "2", "values": "as above"}, {"step": "CH2C(O)CHC(CH2)O* → CH2C(O)CHC(CH)O* + H*", "times": "2", "values": "as above"}, {"step": "CH2C(O)CHC(CH)O* → CH2C(O)CHC(C)O* + H*", "times": "2", "values": "as above"}, {"step": "CH2C(O)CHC(C)O* → CC(O)CHCO* + CH2*", "times": "2", "values": "as above"}, {"step": "CC(O)CHCO* → OCCHCO* + C*", "times": "2", "values": "as above"}, {"step": "OCCHCO* → CHCO* + CO*", "times": "2", "values": "as above"}, {"step": "CHCO* → CO* + CH*", "times": "2", "values": "as above"}, {"step": "CO* → CO(g)", "times": "4", "values": "as above"}, {"step": "CH2* → CH* + H*", "times": "2", "values": "as above"}, {"step": "CH* → C* + H*", "times": "4", "rev-vdW-DF2": [0.28, 1.03, 3.3, 5.1, 6.3], "r²SCAN+rVV10": [0.4, 1.22, 1.3, 3.4, 4.9], "optB88-vdW": [0.33, 1.09, 2.7, 4.5, 5.9], "RPBE": [0.44, 1.2, 1.6, 3.6, 5.1], "bonds_at_the_saddle": "C–H 1.66 Å", "log10_prefactor": 14.2}, {"step": "2 H* → H2*, with no saddle by assumption", "times": "7", "note": "Many starts of H2* fell apart as they relaxed on the learned potential PET-MAD, so the simulation lets it split and rejoin with no saddle, beside any path that has one. DFT didn't test that.", "reaction_energy_eV": {"rev-vdW-DF2": 0.81, "r²SCAN+rVV10": 0.94, "optB88-vdW": 0.78, "RPBE": 0.78}}, {"step": "H2* → H2(g)", "times": "7", "rev-vdW-DF2": [0.29, 0.29, 11.6, 12.0, 12.3], "r²SCAN+rVV10": [0.34, 0.34, 11.0, 11.6, 11.9], "optB88-vdW": [0.22, 0.22, 12.4, 12.7, 12.9], "RPBE": [0.02, 0.02, 13.0, 13.1, 13.1], "log10_prefactor": 14.6}, {"step": "Co* → Co(s)", "values": "as above"}]}, "by_thermodynamics": {"about": "Each reactant's most favourable overall reaction by itself or with the film, whatever its rate, among the calculated solids and this network's gases, by rev-vdW-DF2's free energy at 300 °C.", "Co(acac)2": {"reaction": "Co(acac)2(g) → Co(s) + 9/2 C(s) + 2 CO2(g) + 7/2 CH4(g)", "electronic energy, and free energy at 200, 300 and 400 °C with each gas at 1 bar, in eV": {"rev-vdW-DF2": [-2.98, -6.06, -6.64, -7.2], "r²SCAN+rVV10": [-2.51, -5.58, -6.16, -6.72], "optB88-vdW": [-2.88, -5.96, -6.53, -7.1], "RPBE": [-3.25, -6.33, -6.91, -7.47]}, "agreement": "The functionals agree on the sign at 300 °C, where they differ by up to 0.75 eV, or 11% of its mean size."}, "chd": {"reaction": "chd(g) → 4 C(s) + 2 CH4(g)", "electronic energy, and free energy at 200, 300 and 400 °C with each gas at 1 bar, in eV": {"rev-vdW-DF2": [-2.61, -3.19, -3.29, -3.38], "r²SCAN+rVV10": [-2.76, -3.33, -3.44, -3.53], "optB88-vdW": [-2.65, -3.22, -3.32, -3.42], "RPBE": [-2.14, -2.71, -2.81, -2.91]}, "agreement": "The functionals agree on the sign at 300 °C, where they differ by up to 0.63 eV, or 20% of its mean size."}}, "decomposition_in_the_gas": {"method": "Single points in Gaussian bases in our DFT code, on PBE0-D3(BJ) structures, for the single steps that a search with the learned potential OrbMol-v2 found likeliest. Saddles have transition-state theory's rates, and bonds that break without one a ceiling, from rejoining at every collision. The rates are for 10 Pa of the vapour in 100 Pa of N2, and are forward ones alone, so less is lost where the products rejoin. Surfaces, chains and routes of several steps aren't counted, and can be far faster. Against 5 measured rates of silanes' and aluminium alkyls' eliminations at high pressure, the rates were off by a mean factor of 18.1 in ωB97M-V, 19.8 in PBE0-D3(BJ) and 86.0 in r²SCAN-D4. As free-energy barriers, in ωB97M-V, 8 differences between them of over 0.2 eV (0.68 on average) were 29% off, and 100% had the right sign. So ωB97M-V missed our pass mark (tenfold, with differences under 50% off and 85% right in sign). No transition metal's rate was checked, nor the slowing at low pressure. These rates aren't in the simulation.", "Co(acac)2": {"fastest_at_400_°C": "Co(acac)2 → Co(acac)(CH3) + CH3C(O)CHCO", "log10 of a ceiling on the calculated channels' forward rate per second at 200, 300 and 400 °C": {"ωB97M-V": [-13.3, -8.4, -4.9], "PBE0-D3(BJ)": [-13.6, -8.6, -5.1], "r²SCAN-D4": [-11.6, -6.2, -3.0], "ωB97M(2)": [-12.9, -8.0, -4.6]}}, "chd": {"fastest_at_400_°C": "chd → cyclo[CH2CHCHCHCHCH] + H", "doubts": ["A molecule with a ring or a multiple bond often falls apart fastest by a shift of hydrogen, a retro-ene step or its ring's opening, which the total lacks."], "log10 of a ceiling on the calculated channels' forward rate per second at 200, 300 and 400 °C": {"ωB97M-V": [-17.9, -11.9, -7.6], "PBE0-D3(BJ)": [-15.8, -10.2, -6.2], "r²SCAN-D4": [-14.8, -9.3, -5.4], "ωB97M(2)": [-18.4, -12.3, -7.9], "CCSD(T)": [-18.5, -12.3, -8.0]}}}}, "simulated_growth": {"about": "Simulated every 25 °C. Growth is the metal's atoms a nm² in the last cycle, and counts from 0.15. It's unlimited, as in chemical vapour deposition, if it's over 30 or if a dose of the precursor by itself still deposits over a quarter as much after 200 to 1,900 s of it, on the shared steps, which lack any traps or routes that this cycle's add. That deposit may then still be changing, by tenfold or more. What one reactant deposits otherwise is named at about that share, and etching is a net loss of the metal. Such rates assume an endless supply of gas. Self-limited growth needn't be saturated, since the cycle may clear the residues that stop a reactant by itself. A window is where growth is self-limited, the metal's share of the deposit is within 9 at.% of the film's, the precursor doesn't go on depositing with its residues, and no foreign solid is named. One is named only if it's favoured at the end of every dose (in unlimited growth, of the precursor's), among the elements and the incomplete set of compounds, nearly all binary, that were calculated. The face also has to hold over one atom a nm² of each of its foreign elements, even if only in whole ligands, so a solid may be favoured within a window too. Of several, the one that gains most for each of its atoms is named, though another may be more stable. Where the cycles swing, and no solid passes that test in all of them, one that passes it in over half of them is named. All four functionals put every checked deposition from a halide, a carbonyl or RuO4 too far uphill, by about half of its enthalpy's mean size, so a lack of growth, or etching, may be false even where they agree.", "doubt": "With no Hubbard U, rev-vdW-DF2 forms CoO from its elements with a static energy of -1.58 eV, 32% less in size than r²SCAN+rVV10's -2.33, so it may miss an oxide. The precursor's carbon has no sink in the model's main runs, so any that stays shuts the face, and limits the growth by assumption. A lack of deposition by the precursor alone, or a window's upper end, is therefore no sign that it's stable. In the other limit, if its carbon can also become graphite with no barrier, which may be too easy, the precursor alone first goes on depositing at 150 °C in rev-vdW-DF2. Only bare C atoms and chains become graphite, so any other fragments can jam the face, and delay that by over 100 K. Each functional takes free Co(acac)2 at its own lowest spin, with 1 unpaired electron in rev-vdW-DF2, but 3 in r²SCAN+rVV10. On the face they all began from rev-vdW-DF2's spin, so one that favours another may bind it too weakly, by up to several tenths of an eV. Near or below the simulated amounts of C*, DFT's layers rebuild the face or react, so their saturation is unsure, and a real face may go on reacting.", "rev-vdW-DF2": {"outcomes": {"50 to 650 °C": "no growth of Co, with solid C favoured"}, "°C": [100, 150, 200, 250, 300, 350, 400], "Co in a cycle": [0.0062, 0, 0, 0, 0, 0, 0], "Co from the precursor alone, with no sink for its carbon": [0, 0, 0, 0, 0, 0, 0], "Co from the precursor alone, if its residues can form solids, and its carbon graphite, with no barrier": [0, 0.22, 7.0, 100, 940, 5800, 26000], "where_the_layer_swings_from_cycle_to_cycle_so_that_the_last_ones'_mean_is_given": "475 to 650 °C", "C left in broken ligands by its first dose": [12, 12, 14, 14, 14, 14, 14], "at_400_°C_where_the_cycles_give_no_growth": {"left_on_each_nm2": {"C*": 6.0, "CCHCC*": 2.5}}}, "r²SCAN+rVV10": {"outcomes": {"50 to 200 °C": "no growth of Co, with solid C favoured", "225 to 525 °C": "self-limited growth, with solid C favoured", "550 to 650 °C": "no growth of Co, with solid C favoured"}, "°C": [100, 150, 200, 250, 300, 350, 400], "Co in a cycle": [0.0051, 0.065, 0, 0.81, 1.3, 0.91, 0.71], "Co from the precursor alone, with no sink for its carbon": [0, 0, 0, 0, 0, 0, 0], "Co from the precursor alone, if its residues can form solids, and its carbon graphite, with no barrier": [0, 0.0071, 0.5, 5.6, 33, 21, 8.0], "earlier_cycles_that_did_grow_where_the_last_doesn't,_if_ten_or_more": {"175 °C": 16}, "C left in broken ligands by its first dose": [12, 12, 13, 12, 12, 11, 9.0], "at_200_°C_where_the_cycles_give_no_growth": {"left_on_each_nm2": {"CHCCHCHC*": 4.0, "CCHCC*": 0.14}, "most_limiting_step": "chd(g) → chd*, in the dose and purge of chd. Its barrier on the bare face is 0.00 eV. Made ten times faster both ways, it raises the growth a few cycles later from 0.0022 to 0.16, the most of 10 tried that pile up no residue. Over the last 20 of 200 more cycles the mean growth is 0.23 with that haste, and 0.0006 without."}}, "optB88-vdW": {"outcomes": {"50 to 175 °C": "no growth of Co, with solid C favoured", "200 °C": "self-limited growth, with solid C favoured", "225 to 650 °C": "no growth of Co, with solid C favoured"}, "°C": [100, 150, 200, 250, 300, 350, 400], "Co in a cycle": [0.0082, 0.015, 0.85, 0, 0, 0, 0], "Co from the precursor alone, with no sink for its carbon": [0, 0, 0, 0, 0, 0, 0], "Co from the precursor alone, if its residues can form solids, and its carbon graphite, with no barrier": [0.017, 0.68, 18, 220, 1300, 1200, 58], "earlier_cycles_that_did_grow_where_the_last_doesn't,_if_ten_or_more": {"175 °C": 18}, "C left in broken ligands by its first dose": [11, 11, 14, 14, 13, 13, 14], "at_175_°C_where_the_cycles_give_no_growth": {"left_on_each_nm2": {"CHCCHCHC*": 3.2, "C*": 0.67, "CCHCHC*": 0.47, "CCHCC*": 0.091}, "most_limiting_step": "CHCCHCHC* + CH* → CHCHCCHCHC*, in the dose and purge of chd. Its barrier on the bare face is 1.13 eV. Made ten times faster both ways, it raises the growth a few cycles later from 0.14 to 0.81, the most of 40 tried that pile up no residue. Over the last 20 of 200 more cycles the mean growth is 0.82 with that haste, and 0.14 without."}}, "RPBE": {"outcomes": {"50 to 275 °C": "no growth of Co", "300 to 650 °C": "no growth of Co, with solid C favoured"}, "°C": [100, 150, 200, 250, 300, 350, 400], "Co in a cycle": [0, 0, 0, 0, 0, 0, 0], "Co from the precursor alone, with no sink for its carbon": [0, 0, 0, 0, 0, 0, 0], "Co from the precursor alone, if its residues can form solids, and its carbon graphite, with no barrier": [0, 0, 0, 0, 0, 0, 0], "C left in broken ligands by its first dose": [0, 0, 0, 0, 0, 0, 0], "at_400_°C_where_the_cycles_give_no_growth": {"left_on_each_nm2": {"C2*": 1.1, "C*": 1.1}}}, "rev-vdW-DF2, if every adsorbate crowds every other": {"50 to 650 °C": "no growth of Co, with solid C favoured"}}, "one_simulated_cycle": {"about": "Cycle 100 of rev-vdW-DF2's simulation at 400 °C, on each nm². Only the largest amounts are given.", "doses": [{"dose": "Co(acac)2", "gases_given_off_less_taken_up": {}, "left_after_its_purge": {"C*": 6.0, "CCHCC*": 2.5}}, {"dose": "chd", "gases_given_off_less_taken_up": {}, "left_after_its_purge": {"C*": 6.0, "CCHCC*": 2.5}}]}, "simulated_window_up_to_400_°C": {"rev-vdW-DF2": "none", "r²SCAN+rVV10": "none", "optB88-vdW": "none", "RPBE": "none", "agreement": "No functional has one.", "rev-vdW-DF2, if every adsorbate crowds every other": "none", "self-limited growth, without the window's other conditions": {"rev-vdW-DF2": "none", "r²SCAN+rVV10": "225 to 400 °C", "optB88-vdW": "200 °C", "RPBE": "none"}}}